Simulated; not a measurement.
{"material": "amorphous SiO₂/largely crystalline HfO₂ with an oxide layer of 75% Sc and 25% Zr", "family": "dipole layers between amorphous silica and largely crystalline hafnia", "design": {"dopant": "Sc", "codopant": "Zr", "share": 25}, "added_cations_1e14_per_cm2": {"Sc": 5.44, "Zr": 1.81}, "method": "Learned potentials made this structure. NEP89 quenched the two films, and PET-MAD relaxed them, and then, with every mass set to 25 u, melted the middle of the stack at 5000 K, held it at 3200 K for 4.5 ps, cooled it to 1400 K in 9 ps and then to 100 K, and relaxed it. r²SCAN at 500 eV (PAW, Γ point, dipole correction) then relaxed it for up to 12 steps, towards 0.12 eV/Å. Atoms tagged 0 stayed where the potentials put them, and those tagged 2 moved as one body. The undoped stacks' and crystalline oxides' values were calculated beforehand in the DFT code, with the same PAW files. A threshold shift is the vacuum step of a blank, which is the same stack with a layer of HfO₂, less this stack's.", "check_against_measurements": "This method missed its check: for six elements, differences between mean shifts were 0.32 V off, where 0.25 was allowed and predicting no change gives 0.44. That supports a large change's direction, and not its size. The other quantities are unchecked. Measured with Sc alone, in other stacks: −0.05 V for a whole film of its oxide, with fixed charge taken out (Adachi et al., ECS Transactions 11(4), 157, 2007). No measured shift was compared for Zr.", "limits": "There is no silicon channel, gate metal or fixed charge, and the layer was put at the interface by hand. The potentials have no explicit long-range electrostatics. PET-MAD's energies favour large dipoles more than r²SCAN's do, so it probably exaggerates differences between layers. The slab's free faces can set its gap. The melt's height is fixed by an assumed volume for each oxide, which the added thickness mostly repeats.", "note": "This is one small glass. Its step scatters from glass to glass by 0.6 to 1.2 V, depending on the layer, so only the mean of many is a prediction. A state's shares are as the DFT code divides it among the atoms, and another division would give other shares.", "zero_of_the_shifts": "The blank only adds HfO₂ to HfO₂, which should shift nothing, yet its vacuum step lies 0.26 ± 0.05 V from that of the stack with no layer, for an unknown cause. So the zero of these shifts is unsure by about that much, and those from the blank were mostly more negative than the measured ones. This layer's mean shift is negative from the blank and positive from the stack with no layer, so the calculation doesn't show which way it moves a threshold.", "threshold_shift_of_all_cells_V": {"mean": -0.124, "standard_error": 0.065, "cells": 127, "mean_from_the_stack_with_no_layer": 0.14}, "r2SCAN": {"vacuum_step_hafnia_less_silica_eV": -0.778, "slab_gap_eV": 3.731, "highest_filled_state_shares": {"O": 0.95, "Si": 0.0, "Hf": 0.05, "Sc": 0.0, "Zr": 0.0}, "lowest_empty_state_shares": {"O": 0.49, "Si": 0.36, "Hf": 0.0, "Sc": 0.15, "Zr": 0.0}, "threshold_shift_V": -0.313, "largest_force_left_eV_per_angstrom": 0.114, "dopants": {"Sc": {"effective_coordination_number": 4.79, "oxygen_bond_angstrom": 2.079, "share_of_its_oxygens_on_Si": 0.48, "share_of_its_oxygens_on_Hf": 0.57}, "Zr": {"effective_coordination_number": 4.13, "oxygen_bond_angstrom": 2.022, "share_of_its_oxygens_on_Si": 0.7, "share_of_its_oxygens_on_Hf": 0.2}}, "Si_O_Si_bridges": 35, "oxygens_on_one_Si": 25, "O_O_bonds": 0}, "structure_from_the_learned_potentials": {"cell_angstrom": [10.5, 10.5, 29.0], "elements": "O O O Si O O Si Si O O O O O O Si O O Si Si O O O Si O O Si Si Si Si O O O Si Si O O O O O O O O O Si O Si O O O O O O Si Si Si O Si O Si O Si O O Si O Si Si O O O O O O O Hf Hf O O O Hf O O O Hf O Hf Hf O O O O Hf O Hf O O Hf O Hf O Hf O O Hf O Hf O O O O O O Hf O O O O Hf Hf Hf O O O O O Hf O Hf O O O Hf Hf Hf O O Hf O Hf O O O O O O Sc O Sc O O O Sc O Zr Zr O O O Sc O O Sc Sc O O", "tags": "010101000100110001111001111100000010100001110011001100111000000011110011212111122111122221111111211112222122122221112211222111121211211221221121111111111111111111111", "positions_angstrom": [[1.491, 1.993, 8.84], [2.303, 4.18, 10.206], [9.067, 2.102, 5.334], [5.235, 3.083, 13.791], [9.126, 8.83, 7.492], [3.356, 7.092, 14.525], [10.117, 4.784, 8.216], [3.852, 3.66, 6.503], [1.049, 8.034, 7.559], [3.083, 7.745, 10.538], [8.272, 7.332, 5.492], [5.706, 0.946, 8.061], [7.485, 2.185, 9.707], [0.278, 10.153, 8.934], [5.2, 6.271, 7.118], [8.322, 10.027, 5.297], [3.523, 3.583, 8.063], [0.727, 0.919, 9.84], [9.867, 6.47, 10.707], [5.836, 9.194, 14.437], [7.698, 1.045, 11.982], [2.605, 4.09, 5.591], [10.39, 8.672, 8.494], [1.729, 0.348, 10.942], [0.939, 5.785, 15.889], [8.462, 2.151, 11.038], [6.851, 10.249, 11.445], [0.516, 6.749, 17.181], [1.323, 4.971, 5.966], [8.034, 4.657, 5.688], [4.728, 7.453, 6.112], [4.507, 6.543, 8.565], [7.152, 0.854, 8.812], [3.943, 8.838, 6.408], [0.63, 6.483, 11.734], [4.949, 4.838, 6.413], [10.138, 5.043, 9.822], [9.481, 3.463, 7.512], [6.614, 1.457, 5.615], [8.233, 0.871, 7.593], [0.058, 4.29, 5.226], [7.219, 10.087, 9.833], [1.516, 2.633, 12.594], [3.616, 7.744, 9.102], [1.112, 4.947, 7.594], [1.286, 8.006, 5.946], [9.927, 1.649, 10.512], [3.772, 2.001, 10.227], [4.82, 10.1, 5.981], [6.773, 6.34, 7.379], [8.607, 3.535, 11.85], [7.427, 9.018, 12.332], [9.26, 3.594, 5.895], [5.319, 1.043, 6.471], [2.784, 2.918, 9.336], [6.39, 2.283, 14.649], [1.073, 2.264, 14.083], [9.29, 6.03, 7.576], [9.034, 8.709, 5.867], [0.013, 8.662, 5.218], [8.076, 6.075, 6.495], [2.578, 8.879, 5.558], [1.52, 6.485, 5.469], [8.101, 0.973, 5.97], [4.196, 2.003, 13.25], [2.028, 9.749, 14.355], [7.06, 8.321, 13.744], [10.013, 7.751, 9.744], [3.565, 8.89, 7.987], [4.25, 2.17, 6.075], [4.545, 4.061, 14.977], [1.8, 7.629, 17.528], [6.801, 5.361, 23.076], [7.327, 3.791, 19.965], [4.089, 5.598, 23.176], [2.174, 8.475, 19.32], [9.969, 2.093, 14.131], [5.907, 6.585, 16.245], [2.43, 5.296, 13.02], [4.205, 1.695, 23.215], [8.113, 0.246, 23.218], [0.968, 10.172, 19.73], [7.288, 8.164, 18.899], [7.647, 1.871, 19.037], [5.88, 4.05, 12.679], [6.87, 7.288, 22.389], [1.307, 3.554, 21.606], [5.167, 7.311, 23.608], [10.387, 3.478, 23.195], [5.653, 9.48, 17.017], [2.419, 6.712, 20.297], [1.015, 3.857, 17.143], [8.092, 5.522, 17.775], [7.566, 5.053, 12.785], [8.193, 1.347, 20.939], [6.705, 6.756, 13.549], [9.463, 9.068, 23.011], [3.138, 4.75, 17.143], [3.597, 5.346, 19.219], [3.106, 9.554, 15.585], [5.048, 3.368, 16.955], [7.929, 8.046, 23.782], [8.216, 6.171, 21.244], [9.079, 5.098, 22.769], [5.596, 1.945, 21.782], [2.63, 0.484, 16.994], [2.619, 2.105, 22.133], [4.799, 5.385, 21.361], [9.494, 3.015, 19.06], [2.235, 5.011, 22.612], [2.884, 10.487, 23.375], [8.388, 9.002, 21.3], [6.291, 3.867, 21.627], [4.366, 1.577, 16.598], [3.168, 9.394, 21.042], [2.216, 4.088, 19.879], [10.162, 6.758, 23.255], [4.078, 8.925, 22.845], [5.461, 9.01, 18.937], [8.459, 2.53, 15.324], [4.536, 3.645, 23.69], [5.397, 0.006, 23.335], [7.924, 3.285, 22.674], [6.924, 2.531, 17.207], [10.39, 5.056, 21.127], [8.986, 4.973, 19.432], [1.79, 2.165, 17.878], [9.29, 1.79, 22.552], [0.059, 7.675, 19.685], [0.111, 0.34, 23.162], [6.27, 0.351, 19.613], [2.8, 5.257, 14.98], [6.733, 0.105, 21.709], [9.032, 8.855, 19.377], [1.645, 3.389, 15.161], [2.782, 7.338, 23.071], [1.592, 0.209, 21.642], [2.717, 9.365, 12.942], [1.199, 6.816, 21.864], [5.704, 8.759, 21.442], [0.312, 1.801, 21.017], [4.968, 3.937, 18.82], [0.741, 8.784, 21.978], [9.818, 3.078, 16.594], [8.23, 8.227, 14.903], [9.722, 9.525, 15.835], [8.884, 0.26, 18.556], [4.67, 8.087, 15.762], [3.403, 9.923, 18.429], [8.171, 0.509, 15.66], [8.483, 6.287, 11.459], [2.39, 7.314, 12.516], [4.267, 7.391, 18.794], [3.506, 0.818, 11.78], [7.79, 6.382, 16.031], [8.108, 4.676, 14.746], [9.668, 7.674, 16.956], [5.249, 10.349, 11.536], [0.169, 1.235, 18.761], [0.618, 9.012, 14.526], [0.633, 10.474, 17.02], [6.16, 0.384, 15.695], [1.206, 4.369, 11.699], [1.834, 0.884, 14.567], [0.229, 5.457, 18.211]]}, "structure_after_r2SCAN": {"cell_angstrom": [10.5, 10.5, 29.0], "elements": "O O O Si O O Si Si O O O O O O Si O O Si Si O O O Si O O Si Si Si Si O O O Si Si O O O O O O O O O Si O Si O O O O O O Si Si Si O Si O Si O Si O O Si O Si Si O O O O O O O Hf Hf O O O Hf O O O Hf O Hf Hf O O O O Hf O Hf O O Hf O Hf O Hf O O Hf O Hf O O O O O O Hf O O O O Hf Hf Hf O O O O O Hf O Hf O O O Hf Hf Hf O O Hf O Hf O O O O O O Sc O Sc O O O Sc O Zr Zr O O O Sc O O Sc Sc O O", "tags": "010101000100110001111001111100000010100001110011001100111000000011110011212111122111122221111111211112222122122221112211222111121211211221221121111111111111111111111", "positions_angstrom": [[1.491, 1.993, 8.84], [2.277, 4.17, 10.192], [9.067, 2.102, 5.334], [5.238, 2.982, 13.692], [9.126, 8.83, 7.492], [3.303, 6.969, 14.403], [10.117, 4.784, 8.216], [3.852, 3.66, 6.503], [1.049, 8.034, 7.559], [3.0, 7.676, 10.505], [8.272, 7.332, 5.492], [5.706, 0.946, 8.061], [7.482, 2.173, 9.715], [0.257, 10.164, 8.894], [5.2, 6.271, 7.118], [8.322, 10.027, 5.297], [3.523, 3.583, 8.063], [0.734, 0.902, 9.814], [9.817, 6.452, 10.687], [5.85, 9.158, 14.276], [7.736, 0.97, 11.946], [2.605, 4.09, 5.591], [10.39, 8.672, 8.494], [1.733, 0.273, 10.884], [0.906, 5.603, 15.749], [8.48, 2.108, 11.029], [6.876, 10.193, 11.379], [0.423, 6.555, 17.019], [1.323, 4.971, 5.966], [8.034, 4.657, 5.688], [4.728, 7.453, 6.112], [4.507, 6.543, 8.565], [7.152, 0.854, 8.812], [3.943, 8.838, 6.408], [0.534, 6.412, 11.754], [4.949, 4.838, 6.413], [10.121, 5.021, 9.816], [9.481, 3.463, 7.512], [6.614, 1.457, 5.615], [8.233, 0.871, 7.593], [0.058, 4.29, 5.226], [7.256, 10.058, 9.776], [1.552, 2.541, 12.475], [3.589, 7.728, 9.094], [1.112, 4.947, 7.594], [1.286, 8.006, 5.946], [9.944, 1.639, 10.492], [3.774, 1.979, 10.203], [4.82, 10.1, 5.981], [6.773, 6.34, 7.379], [8.631, 3.493, 11.833], [7.455, 8.924, 12.2], [9.26, 3.594, 5.895], [5.319, 1.043, 6.471], [2.785, 2.915, 9.336], [6.424, 2.168, 14.476], [1.087, 2.158, 13.955], [9.29, 6.03, 7.576], [9.034, 8.709, 5.867], [0.013, 8.662, 5.218], [8.076, 6.075, 6.495], [2.578, 8.879, 5.558], [1.52, 6.485, 5.469], [8.101, 0.973, 5.97], [4.178, 1.901, 13.202], [2.003, 9.623, 14.212], [7.045, 8.24, 13.602], [10.027, 7.741, 9.744], [3.565, 8.89, 7.987], [4.25, 2.17, 6.075], [4.563, 3.956, 14.882], [1.691, 7.456, 17.377], [6.624, 5.151, 22.892], [7.2, 3.573, 19.812], [3.912, 5.388, 22.992], [2.054, 8.281, 19.164], [9.975, 2.029, 13.964], [5.843, 6.518, 16.084], [2.359, 5.18, 12.944], [4.029, 1.485, 23.032], [7.936, 0.036, 23.034], [0.799, 9.947, 19.535], [7.203, 7.975, 18.68], [7.526, 1.659, 18.885], [5.841, 3.959, 12.558], [6.694, 7.078, 22.206], [1.13, 3.344, 21.423], [4.99, 7.101, 23.425], [10.21, 3.268, 23.011], [5.572, 9.362, 16.848], [2.29, 6.528, 20.148], [1.031, 3.694, 17.065], [7.947, 5.301, 17.606], [7.498, 4.997, 12.688], [8.034, 1.123, 20.765], [6.604, 6.695, 13.404], [9.286, 8.858, 22.827], [3.113, 4.581, 17.034], [3.52, 5.166, 19.158], [3.055, 9.419, 15.452], [4.961, 3.224, 16.878], [7.753, 7.836, 23.599], [8.039, 5.961, 21.061], [8.902, 4.888, 22.586], [5.419, 1.734, 21.599], [2.596, 0.329, 16.877], [2.443, 1.894, 21.95], [4.622, 5.175, 21.177], [9.359, 2.801, 18.898], [2.058, 4.8, 22.429], [2.707, 10.277, 23.191], [8.211, 8.791, 21.117], [6.114, 3.656, 21.444], [4.296, 1.446, 16.448], [2.999, 9.203, 20.871], [2.034, 3.928, 19.667], [9.985, 6.548, 23.072], [3.902, 8.714, 22.661], [5.37, 8.805, 18.749], [8.482, 2.42, 15.176], [4.359, 3.435, 23.506], [5.22, -0.205, 23.152], [7.747, 3.075, 22.49], [6.826, 2.323, 17.05], [10.217, 4.838, 20.947], [8.845, 4.755, 19.263], [1.728, 1.96, 17.785], [9.114, 1.58, 22.369], [-0.088, 7.435, 19.554], [-0.066, 0.13, 22.979], [6.125, 0.145, 19.438], [2.784, 5.121, 14.88], [6.556, -0.105, 21.526], [8.932, 8.667, 19.221], [1.67, 3.231, 15.068], [2.605, 7.128, 22.887], [1.416, -0.002, 21.458], [2.756, 9.27, 12.828], [1.022, 6.605, 21.68], [5.527, 8.549, 21.258], [0.146, 1.591, 20.83], [4.848, 3.682, 18.768], [0.564, 8.574, 21.795], [9.846, 2.886, 16.468], [8.202, 8.105, 14.754], [9.699, 9.38, 15.655], [8.764, 0.061, 18.369], [4.656, 8.018, 15.529], [3.317, 9.712, 18.282], [8.187, 0.405, 15.498], [8.401, 6.247, 11.365], [2.322, 7.207, 12.485], [4.181, 7.182, 18.68], [3.508, 0.742, 11.717], [7.728, 6.274, 15.922], [8.073, 4.598, 14.615], [9.586, 7.491, 16.785], [5.275, 10.3, 11.456], [0.042, 1.049, 18.554], [0.612, 8.836, 14.337], [0.582, 10.312, 16.828], [6.159, 0.319, 15.595], [1.102, 4.284, 11.64], [1.786, 0.744, 14.41], [0.098, 5.272, 18.036]]}, "run_times": ["melt and quench of 2 cells with the learned potential PET-MAD, 64 runs (165 atoms): 1,986 to 4,777 s each on 4 vCPUs (AMD EPYC, Intel Xeon).", "r²SCAN relaxation, 128 runs (165 atoms): 116 to 967 s each on 16 vCPUs (AMD EPYC, Intel Xeon).", "HSE06 single point, 4 runs (165 atoms): 430 to 681 s each on 16 vCPUs (AMD EPYC)."]}